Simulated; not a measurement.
{"formula": "In2SnBi", "space_group": "P4/mmm", "property": "optical response and colour of a metal", "method": {"name": "r²SCAN+rVV10", "program": "dft", "known_error": "In our tests on 21 metals, its reflectance near 633 nm missed the measured one by 4 percentage points in the median, but by 19 to 28 in copper, TiN and AuAl₂, and in an earlier test by 38 in VN."}, "notes": ["The spectrum is that of independent particles, without local fields or spin–orbit coupling. The free electrons' damping isn't calculated, but taken as 0.1 eV. The transitions between bands are smeared by 0.1 eV, and their lifetimes, which would smooth peaks and dips, are left out.", "A reflectance is a flat surface's at normal incidence, and the colour is that of its mirror reflection in daylight. They and ε are means over polarisations. The film is free-standing and has that mean ε, and the sunlight is AM1.5G. The sphere is far smaller than the wavelength, and a value for a range is a mean over photon energy. The dip is the lowest clear local minimum from 390 to 750 nm, and its place is only rough.", "The lowest plasmon is taken as the first energy at which ε₁ rises through zero with an ε₂ under 2, or under 5 if that zero is sharp. The strongest peak of energy loss can lie far higher. Over 8 eV ε₁ often grazes zero, so the plasmon can be many eV wide, and another zero could have counted. Its energy hasn't been tested against measurement."], "values": {"unscreened_plasma_energy_of_free_electrons_eV": 8.42, "least_unscreened_plasma_energy_over_polarisations_eV": 8.2, "polarisation_of_plasmon_and_onset": "none, as they are those of the mean ε", "lowest_plasmon_eV": 11.81, "interband_onset_eV": null, "reflectance_percent": {"450 nm": 80, "550 nm": 79, "633 nm": 77, "650 nm": 77}, "permittivity_at_633_nm": {"ε1": -26, "ε2": 28}, "dip_in_reflectance": {"wavelength_nm": 580, "reflectance_percent": 76}, "interband_ε2": {"0.5 eV": 99, "0.75 eV": 46, "1 eV": 42, "1.25 eV": 37, "1.5 eV": 36, "2 eV": 27, "3 eV": 12, "5 eV": 1.8}, "plasmonic_quality_−ε1/ε2_at_633_nm": 0.92, "colour_CIELAB": {"L*": 91, "a*": -2, "b*": -1, "C*": 2}, "sunlight_absorbed_by_an_opaque_piece_percent": 18, "daylight_through_a_10_nm_film_percent": 11, "width_of_hyperbolic_range_eV": 0.0, "absorption_of_a_small_sphere_in_water_um2_per_um3": {"400 to 700 nm": 6.2, "700 to 1350 nm": 2.0}, "mean_interband_ε2_from_800_to_2500_nm": 46}, "structure": {"cell": {"a": 5.063, "c": 4.309}, "sites": [["In", "2e", 0, 0.5, 0.5], ["Sn", "1a", 0, 0, 0], ["Bi", "1c", 0.5, 0.5, 0]], "relaxed_in": "r²SCAN+rVV10", "starting_structure": "a calculated one from the Alexandria database"}, "ground_state": {"method": "r²SCAN+rVV10", "program": "dft", "energy_above_hull_meV_per_atom": 108, "magnetic_order": "none"}, "notes_on_the_results": {"notes": ["The free electrons' plasma energy is 8.42 eV (8.5 across c and 8.2 along c). With the transitions between bands, the lowest plasmon lies at 11.81 eV, where the mean ε₁ rises through zero and ε₂, with the free electrons' part, is 0.31.", "The mean ε₂ of the transitions between bands is already over 1 at 0.3 eV, the lowest energy that is looked at, so no onset is given. A clear window, in which it stays under 1 just above the plasmon, is looked for only where the plasmon lies under 5 eV.", "At 633 nm, by axis, ε is −33 + 29i across c and −13 + 28i along c. Depending on the polarisation, it reflects 81% across c and 68% along c, a contrast of 13 points.", "The absorption of a small sphere of it in water has no strong, clear peak between 0.5 and 5 eV, but rises to 59 μm² per μm³ by 5 eV. The sphere's plasmon needs ε₁ near −3.5 and a small ε₂."]}, "run_times": {"this_property": ["r²SCAN+rVV10 single point with independent-particle optics (4 atoms, 504 k-points, 252-point k-mesh for the optics, 60 bands, k·p interpolation between the k-points): 53 s on 4 vCPUs (Intel Xeon)."]}}